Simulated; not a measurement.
{"formula": "Y6Bi3Sb2Se", "space_group": "C2/m", "property": "orbital make-up of the electronic states", "method": {"name": "r²SCAN+rVV10, with Löwdin's projections of the states", "program": "our DFT code", "known_error": "In our tests on 61 crystals, our DFT code and VASP agreed within 0.05 eV on a centre and 1 point on a share nine times in ten, but another choice of orbitals often changes a share by 10 to 60% of itself, and typically moves a centre by 0.1 eV, or by 0.3 for an early metal's d and 0.7 for a metal's p."}, "notes": ["Our DFT code projects the states on free atoms' orbitals, made orthogonal by Löwdin's method, and our own script averages over energy, so counts and shares are approximate.", "A shell's centre is the mean energy of the middle 80% of its filled states, over all its element's atoms, and its marks are the means around their 10% and 90% points. Its count includes its share of the bonds, so a formally empty shell has one too.", "Energies are from the Fermi level, and states are counted down to −17 eV. A shell may have gaps between its marks, so its centre is a mean and needn't be a level. Weight in a distant band can pull a mark far out, and the centre too.", "Densities of states are of both spins, and are converged to about 5%, except beside narrow peaks and in dips. Those at the Fermi level are averaged over about 0.1 eV, so beside a steep edge they take in its tail.", "The rest of the states lies in shells that aren't named, such as most elements' outer s, or in no orbital, as between the atoms. Most metals' empty p shells aren't projected on, so their neighbours' counts and shares take in part of that weight.", "The d shell of Y is wide enough to take in part of the neighbours' states, so its weight in the filled states and at the Fermi level can be too high.", "These states are calculated without spin–orbit coupling, which would split Bi 6p, Sb 5p and Se 4p."], "structure": {"cell": {"a": 19.02, "b": 4.363, "c": 8.733, "beta": 103.4}, "sites": [["Y", "4i", 0.1625, 0, 0.5845], ["Y", "4i", 0.1677, 0, 0.0804], ["Y", "4i", 0.4996, 0, 0.2567], ["Bi", "2a", 0, 0, 0], ["Bi", "4i", 0.3328, 0, 0.6651], ["Sb", "4i", 0.3346, 0, 0.1688], ["Se", "2c", 0, 0, 0.5]], "relaxed_in": "r²SCAN+rVV10", "starting_structure": "a calculated one from the Alexandria database"}, "values": {"filled_shells": {"Y 4d": {"electrons_per_atom": 2.0, "centre_eV": null, "lower_mark_eV": null, "upper_mark_eV": -1.1}, "Bi 6s": {"electrons_per_atom": 1.6, "centre_eV": -11.21, "lower_mark_eV": -11.6, "upper_mark_eV": -10.6}, "Bi 6p": {"electrons_per_atom": 3.9, "centre_eV": -2.63, "lower_mark_eV": -4.1, "upper_mark_eV": -1.5}, "Sb 5s": {"electrons_per_atom": 1.5, "centre_eV": -9.72, "lower_mark_eV": -10.0, "upper_mark_eV": -9.0}, "Sb 5p": {"electrons_per_atom": 3.9, "centre_eV": -2.84, "lower_mark_eV": -4.2, "upper_mark_eV": -1.7}, "Se 4p": {"electrons_per_atom": 4.7, "centre_eV": -4.72, "lower_mark_eV": -5.3, "upper_mark_eV": -3.3}}, "states_at_the_fermi_level_per_eV_per_atom": 0.2, "mean_states_per_eV_per_atom_in_ranges_from_the_fermi_level": {"−1.5 to 0 eV": 0.18, "−0.3 to 0 eV": 0.17, "0 to 0.3 eV": 0.28, "0 to 1.5 eV": 0.49}, "shares_at_the_fermi_level_percent": {"Y 4d": 79, "Bi 6p": 9, "Sb 5p": 5, "Se 4p": 1, "the rest": 5}, "states_at_the_fermi_level_per_eV_per_atom_of_its_element": {"Y 4d": 0.31, "Bi 6s": 0.001, "Bi 6p": 0.07, "Sb 5s": 0.002, "Sb 5p": 0.061, "Se 4p": 0.035}}, "ground_state": {"method": "r²SCAN+rVV10", "program": "our DFT code", "energy_above_hull_meV_per_atom": 9, "magnetic_order": "none"}, "notes_on_the_results": {"notes": ["Part of Y 4d lies far down, among the s bands, which pull its lower mark down to −8.4 eV, and can pull its centre too, which comes out at −2.99 eV, so neither is given as a value.", "Within 1.5 eV of the Fermi level the density of states, per eV and atom and averaged over about 0.1 eV, is highest (0.88) at the upper end of that range. Within 1.5 eV of the Fermi level it is lowest (0.10) at −0.60 eV."]}, "run_times": {"this_property": ["Our DFT code, r²SCAN+rVV10 single point with density of states (12 atoms, 405 k-points, 2,048-point k-mesh for the density of states): 1.8 min on 16 vCPUs (AMD EPYC)."]}}